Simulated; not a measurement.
{"formula": "La3CuZn3", "space_group": "Imm2", "property": "optical response and colour of a metal", "method": {"name": "r²SCAN", "program": "dft", "known_error": "In our tests on 21 metals, its reflectance near 633 nm missed the measured one by 4 percentage points in the median, but by 19 to 28 in copper, TiN and AuAl₂, and in an earlier test by 38 in VN."}, "notes": ["The spectrum is that of independent particles, without local fields or spin–orbit coupling. The free electrons' damping isn't calculated, but taken as 0.1 eV. The transitions between bands are smeared by 0.1 eV, and their lifetimes, which would smooth peaks and dips, are left out.", "A reflectance is a flat surface's at normal incidence, and the colour is that of its mirror reflection in daylight. They and ε are means over polarisations. The film is free-standing and has that mean ε, and the sunlight is AM1.5G. The sphere is far smaller than the wavelength, and a value for a range is a mean over photon energy.", "r²SCAN misplaces the f levels of La, so the transitions from or to them are unreliable.", "The lowest plasmon is taken as the first energy at which ε₁ rises through zero with an ε₂ under 2, or under 5 if that zero is sharp. The strongest peak of energy loss can lie far higher. Over 8 eV ε₁ often grazes zero, so the plasmon can be many eV wide, and another zero could have counted. Its energy hasn't been tested against measurement."], "structure": {"cell": {"a": 3.766, "b": 4.57, "c": 19.956}, "sites": [["La", "2a", 0, 0, 0], ["La", "2a", 0, 0, 0.3745], ["La", "2b", 0, 0.5, 0.1817], ["Cu", "2b", 0, 0.5, 0.62], ["Zn", "2a", 0, 0, 0.5515], ["Zn", "2a", 0, 0, 0.819], ["Zn", "2b", 0, 0.5, 0.7479]], "relaxed_in": "r²SCAN", "starting_structure": "a calculated one from the Alexandria database"}, "values": {"unscreened_plasma_energy_of_free_electrons_eV": 3.0, "least_unscreened_plasma_energy_over_polarisations_eV": 2.56, "polarisation_of_plasmon_and_onset": "along a", "lowest_plasmon_eV": 11.89, "interband_onset_eV": null, "reflectance_percent": {"450 nm": 59, "550 nm": 67, "633 nm": 68, "650 nm": 69}, "permittivity_at_633_nm": {"ε1": -12, "ε2": 16}, "interband_ε2": {"0.5 eV": 91, "0.75 eV": 60, "1 eV": 52, "1.25 eV": 36, "1.5 eV": 29, "2 eV": 15, "3 eV": 6.8, "5 eV": 7.0}, "plasmonic_quality_−ε1/ε2_at_633_nm": 0.77, "colour_CIELAB": {"L*": 85, "a*": -1, "b*": 7, "C*": 7}, "sunlight_absorbed_by_an_opaque_piece_percent": 33, "daylight_through_a_10_nm_film_percent": 31, "width_of_hyperbolic_range_eV": 0.0, "absorption_of_a_small_sphere_in_water_um2_per_um3": {"400 to 700 nm": 25, "700 to 1350 nm": 4.0}, "mean_interband_ε2_from_800_to_2500_nm": 50}, "ground_state": {"method": "r²SCAN", "program": "dft", "energy_above_hull_meV_per_atom": 31, "magnetic_order": "none"}, "notes_on_the_results": {"notes": ["The free electrons' plasma energy is 3.00 eV (3.3 along a, 3.1 along b and 2.6 along c). The plasmon is given for light polarised along a, where the crystal conducts best. With the transitions between bands, the lowest plasmon lies at 11.89 eV, where that polarisation's ε₁ rises through zero and ε₂, with the free electrons' part, is 0.47.", "Up to 8 eV, the mean ε₂ of the transitions between bands has a local peak of 7.2 at 5.1 eV. For light polarised along a, the ε₂ of the transitions between bands is already over 1 at 0.3 eV, the lowest energy that is looked at, so no onset is given. A clear window, in which it stays under 1 just above the plasmon, is looked for only where the plasmon lies under 5 eV.", "At 633 nm, depending on the polarisation, it reflects 69% along a, 66% along b and 69% along c, a contrast of 3 points.", "The absorption of a small sphere of it in water has no strong, clear peak between 0.5 and 5 eV, but rises to 64 μm² per μm³ by 5 eV. The sphere's plasmon needs ε₁ near −3.5 and a small ε₂.", "From 4.18 eV to 5.09 eV, ε₁ is negative for one polarisation and positive for another, and that is the widest of several such stretches. But to count as hyperbolic it has to be larger in size than ε₂ in both, and no such range is 0.05 eV wide. Within that stretch it comes nearest at 4.72 eV, where ε is −1.6 + 6.0i along a, 1.6 + 6.2i along b and 0.58 + 5.7i along c."]}, "run_times": {"this_property": ["r²SCAN single point with independent-particle optics (7 atoms, 400 k-points, 131 bands, k·p interpolation between the k-points): 2.6 min on 4 vCPUs (AMD EPYC)."]}}